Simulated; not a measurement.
{"formula": "Fe3(PO4)2", "space_group": "P2_1/c", "property": "band gap", "method": {"name": "HSE06, without phonons or spin–orbit coupling", "program": "dft", "known_error": "In our tests on 44 magnetic insulators of 3d metals, HSE06 missed the measured gap, mostly an edge of absorption, by 0.7 eV on average, and was usually too wide."}, "notes": ["Excitations within a partly filled d shell can absorb light far below this gap.", "The remaining notes are on the crystal's structure and ground state.", "r²SCAN+U can choose the wrong magnetic order, or give one to a crystal that really has none."], "caution": "The crystal's structure or ground state is in some doubt; see the notes after the results.", "values": {"band_gap_eV": 3.93, "gap_type": "direct", "valence_top_at": "Γ", "conduction_bottom_at": "Γ", "least_direct_gap_eV": 3.93, "sizes_of_the_largest_moments_within_atomic_spheres_μB": {"Fe": 3.5}}, "structure": {"cell": {"a": 6.053, "b": 4.806, "c": 10.444, "beta": 90.87}, "sites": [["Fe", "2a", 0, 0, 0], ["Fe", "4e", 0.2645, 0.0168, 0.7174], ["P", "4e", 0.2382, 0.5655, 0.8992], ["O", "4e", 0.0287, 0.7105, 0.8374], ["O", "4e", 0.2204, 0.2473, 0.8968], ["O", "4e", 0.2478, 0.6817, 0.0362], ["O", "4e", 0.4282, 0.6723, 0.8166]], "relaxed_in": "r²SCAN+U (U = 2.5 eV on Fe)", "starting_structure": "a measured one from the Crystallography Open Database"}, "ground_state": {"method": "r²SCAN+U", "program": "dft", "energy_above_hull_meV_per_atom": 0, "band_gap_eV": 3.22, "magnetic_order": "ferrimagnetic", "kind_of_order_is_decided_in_this_method": false}, "notes_on_the_results": {"notes": ["Both edges belong to the majority spin.", "The remaining notes are on the crystal's structure and ground state.", "The magnetic order is undecided, since the lowest states are too close to rank with confidence."]}, "run_times": {"this_property": ["HSE06 single point (26 atoms, 18 k-points, spin-polarised): 7.5 min on 16 vCPUs (Intel Xeon)."]}}